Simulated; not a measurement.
{"formula": "BaGa4Se7", "space_group": "Pc", "property": "relaxed structure and ground state", "method": {"name": "r²SCAN+D4", "program": "dft", "in_general": "The crystal is relaxed with density functional theory in a plane-wave PAW code, using r²SCAN+D4, with spin. That is r²SCAN, a meta-GGA functional, with the D4 correction for dispersion forces. DFT starts from a learned potential's guess (PET-MAD or PET-OMat) where that lies near the starting structure, and from the starting structure too where the guess goes far. A few collinear magnetic orders are tried wherever a moment survives, and the relaxation keeps the starting symmetry unless such an order lowers it. All this is at 0 K, for perfectly ordered crystals, without zero-point energy, spin–orbit coupling or a Hubbard U. D4 adds an attraction between pairs of atoms, whose strength goes by their elements, their numbers of neighbours and their estimated charges, and a term for triples. For many elements the pairs' strength can change abruptly with the number of neighbours, which put steps of up to 40 meV per atom in the energies of their measured crystals as we scaled the cells. Such steps turned up with Be, Na, Mg, K, Ca, Cr, Mn, Fe, Co, Ni, Rb, Sr, Tc, Ru, Pd, In, Sn, Cs, Ba, Eu, Re, Os, Tl and Pb, though seldom with some of them. Smaller ones, of up to about 7 meV per atom, also turned up with some of the other elements, most often Mo and W."}, "notes": ["The dispersion term of r²SCAN+D4 can change abruptly with an atom's number of neighbours. As we scaled measured crystals' cells, this put steps of up to 10 meV per atom in the energies of some with Ba. We didn't check this crystal or its elements' references for such a step. One could make its cell and energy wrong."], "values": {"volume_Å3_per_atom": 26.35, "density_g_per_cm3": 5.09, "formation_energy_eV_per_atom": -1.031, "band_gap_eV": 2.14, "least_direct_gap_eV": 2.14, "magnetic_order": "none"}, "structure": {"cell": {"a": 7.657, "b": 6.535, "c": 14.749, "beta": 121.05}, "sites": [["Ba", "2a", 0, 0.1441, 0], ["Ga", "2a", 0.0737, 0.3453, 0.3195], ["Ga", "2a", 0.329, 0.134, 0.8223], ["Ga", "2a", 0.5569, 0.3373, 0.3053], ["Ga", "2a", 0.5668, 0.4872, 0.0464], ["Se", "2a", 0.2385, 0.3969, 0.5043], ["Se", "2a", 0.2366, 0.4783, 0.7377], ["Se", "2a", 0.4653, 0.0122, 0.223], ["Se", "2a", 0.5635, 0.1324, 0.0079], ["Se", "2a", 0.748, 0.47, 0.7416], ["Se", "2a", 0.7811, 0.3536, 0.4917], ["Se", "2a", 0.9983, 0.0022, 0.769]], "relaxed_in": "r²SCAN+D4", "starting_structure": "a measured one from the Crystallography Open Database", "before_relaxation": {"space_group": "Pc", "cell": {"a": 7.625, "b": 6.511, "c": 14.702, "beta": 121.24}, "sites": [["Ba", "2a", 0, 0.1465, 0], ["Ga", "2a", 0.0712, 0.3417, 0.3184], ["Ga", "2a", 0.3265, 0.1368, 0.8212], ["Ga", "2a", 0.5567, 0.3341, 0.3055], ["Ga", "2a", 0.5639, 0.4928, 0.0464], ["Se", "2a", 0.2354, 0.3901, 0.5042], ["Se", "2a", 0.2345, 0.4822, 0.7367], ["Se", "2a", 0.4666, 0.008, 0.2231], ["Se", "2a", 0.558, 0.1367, 0.0075], ["Se", "2a", 0.747, 0.4693, 0.7423], ["Se", "2a", 0.7815, 0.3494, 0.4932], ["Se", "2a", 0.9936, 0.0052, 0.7657]]}}, "measured": ["Measured at 93 K: a = 7.625 Å, b = 6.511 Å, c = 14.702 Å and β = 121.24° (Yao et al., Inorganic Chemistry, 2010; COD 4316718). The relaxed volume is 1.3% larger. In the measured cell, the relaxed fractional coordinates put every atom within 0.05 Å of its measured place."], "notes_on_the_results": {"notes": ["Relaxed BaGa₄Se₇: space group Pc, 24 atoms in the primitive cell, 26.35 Å³ per atom, 5.09 g/cm³", "Neighbours: Ba has 12 Se at 3.40 to 4.26 Å [BaSe₁₂ anticuboctahedron; 1 more Se at 5.06 Å]. Ga1, Ga2, Ga3 and Ga4 have 4 Se at 2.36 to 2.49 Å [GaSe₄ tetrahedron, angles 99 to 126°]. Se1, Se3 and Se7 have 2 Ga at 2.36 to 2.39 Å (99 to 102° apart) and 2 Ba (1 at 3.49 to 3.52 and 1 at 3.97 to 4.15 Å). Se2 and Se5 have 3 Ga at 2.43 to 2.49 Å and 1 Ba at 3.89 to 3.90 Å. Se4 has 2 Ga at 2.38 Å (100° apart) and 1 Ba at 3.40 Å. Se6 has 2 Ga at 2.38 and 2.41 Å (101° apart) and 2 Ba at 3.63 and 3.66 Å. The shortest Ga–Ga distance is 3.61 Å.", "Formation energy: −1.031 eV per atom, from bcc Ba (space group Im-3m), α-Ga (space group Cmce) and trigonal Se (space group P3_121).", "Magnetism: no moments survive from a start with parallel spins.", "Band gap (r²SCAN+D4): 2.14 eV, direct, at Γ."]}, "run_times": {"this_calculation": ["The learned potential PET-MAD, first guess at the structure, which DFT may not use (24 atoms): 13 s on 4 vCPUs (AMD EPYC).", "r²SCAN+D4 single point, 2 runs (24 atoms): 17 s (18 k-points, spin-polarised) and 21 s (64 k-points) on 16 vCPUs (AMD EPYC).", "r²SCAN+D4 relaxation (24 atoms, 18 k-points, 6 steps): 32 s on 16 vCPUs (Intel Xeon).", "r²SCAN+D4 single point with band energies, 2 runs (24 atoms, 18 k-points): 48 s (bands at 13 k-points) and 64 s (bands at 55 k-points) on 16 vCPUs.", "Together these used 49 vCPU-minutes."]}}